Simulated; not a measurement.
{"fragment": "CH2", "formula": "CH2", "face": "RuAl(100)", "about": "Part of a network of reactions for the thermal atomic layer deposition of RuAl on itself. The slab was cut from the crystal at rev-vdW-DF2's lattice (a = 2.993 Å), and is 8.8 Å thick, with its lowest 57% of atoms held and Al outermost. In rev-vdW-DF2 it had the lowest surface energy of 8 endings of 5 low-index faces that aren't polar, each in its smallest cell, at chemical potentials midway between those of the film's equilibria with its two neighbouring solids. In rev-vdW-DF2's tests of this slab with Cl, CO and an adatom, a finer k-mesh than the energies' moved an energy of adsorption by up to 0.02 eV (0.9%), a wider cell (where the site was the same) by 0.02 eV (0.9%), and more held layers by 0.02 eV (1.2%), where the percentages are of those energies' mean size.", "method": "Plane-wave PAW DFT. rev-vdW-DF2 made the structures and vibrations, from starts that learned potentials proposed, and r²SCAN+rVV10, optB88-vdW and RPBE are single points on those structures. optB88-vdW is close kin to rev-vdW-DF2, so their agreement shows little, and RPBE has no dispersion, so it binds large fragments too weakly. A star marks what is adsorbed. Each fragment is alone in its cell on a clean face, where a film that grows is crowded and rough. Energies are electronic, with no zero-point energy unless they say so. The slab is Al48Ru36, with its lowest 48 atoms held, in a cell of 1.07 nm² by 25 Å, with a dipole correction. Its k-mesh is 2×2 shifted for structures and 3×3 for energies, which are extrapolated from a Gaussian smearing of 0.2 eV. Each energy had a search for lower electronic states. rev-vdW-DF2's also tested for a magnet, and the other methods have spin only where it found one. Free molecules and solids were relaxed in rev-vdW-DF2 too, in cells and meshes of their own, and each method has one cutoff for them and the slab. Atoms count as bonded within 1.22 times the sum of their covalent radii plus 0.1 Å, and hollows of different stacking aren't told apart. Wavenumbers are with the slab held still, so by the reduced mass the stretch of a bond to one of its atoms is too low, by up to about half where that atom is much the lighter.", "search": "The learned potential PET-MAD relaxed 32 starts, which were made by docking it at random sites. It then tried 16 changes to the lowest. Another learned potential relaxed 96 more starts. DFT relaxed 3 of the proposed structures.", "known_errors": ["Against 9 binding energies of H, O and small molecules on Ru, Rh and Ir, derived from measurements, the mean absolute error was 0.33 eV (29% of the mean size) in rev-vdW-DF2, 0.49 (43%) in r²SCAN+rVV10, 0.33 (29%) in optB88-vdW and 0.29 (25%) in RPBE. In rev-vdW-DF2, all of them were too strong. RPBE's error is mostly that of NH₃ and two alkanes, which it binds too weakly or not at all. In rev-vdW-DF2, 7 differences between them of over 0.2 eV (0.61 on average) were 25% off, and 100% had the right sign. So rev-vdW-DF2 missed our pass mark (0.2 eV and 25%, with differences under 50% off and 85% right in sign). Trends between faces are barely tested. No measured case had a halogen, a precursor or a large ligand, or was on Mo or a compound.", "A random 75 early fragments were searched again, about three times as hard and from another seed. In rev-vdW-DF2 that found a state over 0.1 eV lower (3% of a mean formation energy) in 6 of them, by at most 0.8 eV. The larger ones among them had had about 50 to 65 starts on PET-MAD, where later ones have 112."], "formation_energy_eV": {"reaction": "CH4(g) → CH2* + H2(g)", "rev-vdW-DF2": 1.08, "r²SCAN+rVV10": 1.34, "optB88-vdW": 0.98, "RPBE": 1.33, "range": "0.36 eV, 30% of their mean size (0.36 eV without RPBE)", "signs": "agree"}, "in_rev-vdW-DF2": {"bonded": "C to 2 Al", "bonds_to_the_slab_Å": {"C1–Al(s)": [2.03, 2.03]}, "own_bonds_Å": {"C1–H2": 1.11, "C1–H3": 1.11}, "bader_charge_e": -1.41, "bader_charges_e": {"C1": -1.34, "H2": -0.03, "H3": -0.03}, "work_function_eV": {"clean": 3.36, "with_it": 3.77}, "largest_move_of_a_slab_atom_Å": 0.26, "wavenumbers_cm-1": "167 374 492 536 704 706 1291 2888 2957", "structure_Å": "C1 0.00 0.00 1.72; H2 0.50 0.75 2.36; H3 -0.50 -0.75 2.36; Al(s) -1.14 0.76 0.23; Al(s) 1.14 -0.76 0.23"}, "run_times": ["a search for a fragment's poses with the learned potential PET-MAD (87 atoms): 69 s on 16 vCPUs (AMD EPYC).", "relaxations with a learned potential, and not DFT (87 atoms): 8 s on one shared H100.", "rev-vdW-DF2 relaxation of a slab, 4 runs (84 to 87 atoms): 28 to 152 s each on 16 vCPUs (AMD EPYC).", "rev-vdW-DF2 single point on a slab, with a search for lower electronic states, 3 runs (84 to 87 atoms): 19 to 214 s each on 16 vCPUs (AMD EPYC).", "r²SCAN+rVV10 single point on a slab, with a search for lower electronic states, 2 runs (84 to 87 atoms): 89 to 154 s each on 16 vCPUs (AMD EPYC).", "optB88-vdW single point on a slab, with a search for lower electronic states, 2 runs (84 to 87 atoms): 42 to 55 s each on 16 vCPUs (AMD EPYC).", "RPBE single point on a slab, with a search for lower electronic states, 2 runs (84 to 87 atoms): 21 to 35 s each on 16 vCPUs (AMD EPYC).", "rev-vdW-DF2 force constants of an adsorbate by finite differences in the DFT code (87 atoms): 319 s on 16 vCPUs (AMD EPYC)."]}